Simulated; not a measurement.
{"formula": "Fe5Zn2Al", "space_group": "I4/mmm", "property": "plasma frequency and Fermi velocity", "method": {"name": "r²SCAN", "program": "The DFT code and BoltzTraP2 26.3.1", "known_error": "In our tests on 28 metals, its plasma frequencies missed the measured ones by 13% in the median and were mostly too high, most of all in the magnets Fe and FeSn, at 1.7 and 2.6 times the measured."}, "notes": ["BoltzTraP2 interpolated the bands from 525 irreducible k-points. The sums over the Fermi surface are at 300 K, without spin–orbit coupling. The plasma frequency is Drude's, unscreened. All electrons are taken to have one mean free path λ, which isn't calculated. Correlations that make electrons heavier are left out.", "These are the figures of the magnetic order that is given, and can change much with that order.", "The remaining notes are on the crystal's structure and ground state.", "r²SCAN puts the magnetic metals Cr, Fe and Co too low in energy beside many of their compounds, so one that has been made can seem unstable, most of all where that element is among its competing phases.", "r²SCAN can give a metal moments that are too large, or that the real one lacks, and can choose the wrong order."], "structure": {"cell": {"a": 3.575, "c": 15.489}, "sites": [["Fe", "2a", 0, 0, 0], ["Fe", "8g", 0, 0.5, 0.1242], ["Zn", "4e", 0, 0, 0.2476], ["Al", "2b", 0, 0, 0.5]], "relaxed_in": "r²SCAN", "starting_structure": "a calculated one from the Alexandria database"}, "values": {"plasma_frequency_eV": 4.7, "rms_fermi_velocity_1e5_m_per_s": 4.99, "resistivity_times_mean_free_path_1e-16_ohm_m2": 14.0, "lowest_plasma_frequency_eV": 4.66, "highest_plasma_frequency_eV": 4.71, "resistivity_times_mean_free_path_along_best_axis_1e-16_ohm_m2": 13.8, "resistivity_times_mean_free_path_along_worst_axis_1e-16_ohm_m2": 14.3, "spin_polarisation_of_current_percent": 57}, "ground_state": {"method": "r²SCAN", "program": "dft", "energy_above_hull_meV_per_atom": 25, "magnetic_order": "ferromagnetic"}, "notes_on_the_results": {"notes": ["The plasma frequency is 4.71 eV in the ab plane and 4.66 along c, with a root mean square of 4.70.", "The resistivity times λ is 13.8 × 10⁻¹⁶ Ω m² in the ab plane and 14.3 along c, with a harmonic mean of 14.0.", "The mean plasma frequency is 4.16 eV for the majority spin and 2.17 eV for the minority spin, which add in squares. In these sums the two spins have 0.10 and 0.32 states per eV and atom, with root-mean-square velocities of 8.97 and 2.65 × 10⁵ m/s. With one relaxation time, the current's spin polarisation is 57%, in favour of the majority spin."]}, "run_times": {"this_property": ["r²SCAN single point with band energies, 5 runs (8 atoms, 1,125 k-points, spin-polarised): from 12 s (bands at 87 k-points) to 21 s (bands at 320 k-points) on 16 vCPUs (AMD EPYC), summing to 82 s.", "BoltzTraP2, band interpolation and Boltzmann transport, 3 runs (8 atoms, 11 bands): from 28 s (180 irreducible k-points) to 31 s (525 irreducible k-points) on 4 vCPUs (AMD EPYC), summing to 89 s.", "Together these used 28 vCPU-minutes."]}}